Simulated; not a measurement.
{"formula": "Ac4IrBr5", "space_group": "Immm", "property": "plasma frequency and Fermi velocity", "method": {"name": "r²SCAN+rVV10", "program": "The DFT code and BoltzTraP2 26.3.1", "known_error": "In our tests on 28 metals, its plasma frequencies missed the measured ones by 13% in the median and were mostly too high, most of all in the magnets Fe and FeSn, at 1.7 and 2.6 times the measured."}, "notes": ["BoltzTraP2 interpolated the bands from 1334 irreducible k-points. The sums over the Fermi surface are at 300 K, without spin–orbit coupling. The plasma frequency is Drude's, unscreened. All electrons are taken to have one mean free path λ, which isn't calculated. Correlations that make electrons heavier are left out."], "caution": "Some of these results are doubtful; see the notes after them.", "structure": {"cell": {"a": 4.255, "b": 8.924, "c": 18.273}, "sites": [["Ac", "4g", 0, 0.2807, 0], ["Ac", "4i", 0, 0, 0.3297], ["Ir", "2c", 0.5, 0.5, 0], ["Br", "2b", 0, 0.5, 0.5], ["Br", "8l", 0, 0.2196, 0.1721]], "relaxed_in": "r²SCAN+rVV10", "starting_structure": "a calculated one from the Alexandria database"}, "values": {"plasma_frequency_eV": 2.02, "rms_fermi_velocity_1e5_m_per_s": 3.81, "resistivity_times_mean_free_path_1e-16_ohm_m2": 50.2, "lowest_plasma_frequency_eV": 0.65, "highest_plasma_frequency_eV": 3.32, "resistivity_times_mean_free_path_along_best_axis_1e-16_ohm_m2": 19.1, "resistivity_times_mean_free_path_along_worst_axis_1e-16_ohm_m2": 433}, "ground_state": {"method": "r²SCAN+rVV10", "program": "dft", "energy_above_hull_meV_per_atom": 55, "magnetic_order": "none"}, "notes_on_the_results": {"notes": ["The plasma frequency is 3.32 eV along a, 0.88 along b and 0.65 along c, with a root mean square of 2.02. On their own k-mesh, these sums have 0.37 states per eV and atom at the Fermi level.", "The resistivity times λ is 19.1 × 10⁻¹⁶ Ω m² along a, 201 along b and 433 along c, with a harmonic mean of 50.2.", "Its free electrons move almost only along one direction. Such a metal often opens a gap by a Peierls distortion, which needs a larger cell or less symmetry than the relaxation allows.", "The remaining notes are on the crystal's structure and ground state.", "The crystal's relaxation began in space group C2/m with 10 atoms in the primitive cell, and ended within 0.03 Å of the higher symmetry of space group Immm."]}, "run_times": {"this_property": ["r²SCAN+rVV10 single point with band energies, 7 runs (10 atoms, 135 k-points): from 46 s (bands at 69 k-points) to 4.3 min (bands at 1,334 k-points) on 16 vCPUs (Intel Xeon), summing to 11 min.", "BoltzTraP2, band interpolation and Boltzmann transport, 4 runs (10 atoms, 4 bands): from 2 s (69 irreducible k-points) to 7 s (1,334 irreducible k-points) on 4 vCPUs (Intel Xeon), summing to 14 s.", "Together these used 3.0 vCPU-hours."]}}